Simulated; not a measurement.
{"step": "CH3C(CH2)N* → CH3C(CH)N* + H*", "face": "Al₃Ta(110)", "about": "Part of a network of reactions for the thermal atomic layer deposition of Al3Ta on itself. The slab was cut from the crystal at rev-vdW-DF2's lattice (a = 3.846, c = 8.550 Å), and is 8.1 Å thick, with its lowest 57% of atoms held and Al outermost. In rev-vdW-DF2 it had the lowest surface energy of 23 endings of 9 low-index faces that aren't polar, each in its smallest cell, at chemical potentials midway between those of the film's equilibria with its two neighbouring solids. In rev-vdW-DF2's tests of this slab with Cl, CO and an adatom, a finer k-mesh than the energies' moved an energy of adsorption by up to 0.01 eV (0.7%), a wider cell (where the site was the same) by 0.01 eV (0.6%), and more held layers by 0.04 eV (2.3%), where the percentages are of those energies' mean size.", "method": "Plane-wave PAW DFT in our DFT code. rev-vdW-DF2 made the structures and vibrations, from starts that learned potentials proposed, and r²SCAN+rVV10, optB88-vdW and RPBE are single points on those structures. optB88-vdW is close kin to rev-vdW-DF2, so their agreement shows little, and RPBE has no dispersion, so it binds large fragments too weakly. A star marks what is adsorbed. Each fragment is alone in its cell on a clean face, where a film that grows is crowded and rough. Energies are electronic, with no zero-point energy unless they say so. The slab is Al66Ta18, with its lowest 48 atoms held, in a cell of 1.40 nm² by 25 Å, with a dipole correction. Its k-mesh is 2×2 shifted for structures and 3×3 for energies, which are extrapolated from a Gaussian smearing of 0.2 eV. Each energy had a search for lower electronic states. rev-vdW-DF2's also tested for a magnet, and the other methods have spin only where it found one. Wavenumbers are with the slab held still, so by the reduced mass the stretch of a bond to one of its atoms is too low, by up to about half where that atom is much the lighter. Reactants and products are each at their lowest found, and apart, from runs that aren't among those timed here. Atoms count as bonded within 1.22 times the sum of their covalent radii plus 0.1 Å, and hollows of different stacking aren't told apart.", "search": "The learned potential PET-MAD began 18 scans and 40 guesses with the bonds half made, and refined the lowest, which it also tried at 24 other places. Another learned potential climbed from 32 copies of the lowest tops. DFT tried 3 of the lowest paths, and a lower one may exist. Moves between sites and conformers are taken to be faster than the step. One calculator jumped between all these structures, which is the likely cause of any warning on its trajectory's energy.", "known_errors": ["Against 15 barriers of small molecules on Ru, Rh, Ir and NiAl, derived from measurements (three are those of functionals that match molecular beams, one of them RPBE), the mean absolute error was 0.41 eV (46% of the mean size) in rev-vdW-DF2, 0.50 (55%) in r²SCAN+rVV10, 0.35 (39%) in optB88-vdW and 0.16 (18%) in RPBE. On average rev-vdW-DF2 put the 7 from the gas 0.56 eV (77%) too low, the 5 splittings on the surface 0.29 eV (31%) too low and the 3 recombinations 0.28 eV (22%) too high. In rev-vdW-DF2, 29 differences between them of over 0.2 eV (0.87 on average) were 58% off, and 86% had the right sign. So rev-vdW-DF2 missed our pass mark (0.2 eV and 25%, with differences under 50% off and 85% right in sign). RPBE met it. Trends between faces are barely tested. No measured case had a halogen, a precursor or a large ligand, or was on Mo or a silicide.", "A random 162 steps were searched again on PET-MAD alone, about three times as hard and from another seed. In rev-vdW-DF2 its top was over 0.1 eV lower (about 14% of a typical barrier) in 24, and that much higher in 11. Only 10 of the lower ones were converged saddles that lead to the products, and those were at most 0.5 eV lower.", "As a test of the program alone, VASP made r²SCAN+rVV10 single points on the same structures for 1099 steps of smaller fragments without spin. Its barriers differed from our DFT code's by a mean 0.004 eV (0.6% of their mean size), and by at most 0.03."], "outcome": "The top is a saddle that was converged on DFT's forces, with a negative curvature along its mode. DFT relaxations from its two sides gave the structures before and after it. Those could stop at 0.05 eV/Å, so either may be a shelf and no true minimum.", "top_above_the_reactants_eV": {"rev-vdW-DF2": 1.36, "r²SCAN+rVV10": 1.47, "optB88-vdW": 1.4, "RPBE": 1.4, "range": "0.11 eV, 8% of their mean size (0.11 eV without RPBE)"}, "reaction_energy_eV": {"rev-vdW-DF2": 0.36, "r²SCAN+rVV10": 0.41, "optB88-vdW": 0.39, "RPBE": 0.39, "range": "0.05 eV, 13% of their mean size (0.05 eV without RPBE)", "signs": "agree"}, "rates": {"about": "By transition-state theory, at kT/h over the highest in free energy of the top and the two sides, with no tunnelling, diffusion or count of equivalent paths. Where two fragments meet, a constant is per site, and is to be multiplied by both coverages. The adsorbate's atoms vibrate harmonically on a rigid slab, with imaginary modes and those under 50 cm⁻¹ raised to that, which understates the entropy of what is loosely bound.", "°C": [200, 300, 400], "forward": {"rev-vdW-DF2_zero_point_change_to_the_top_eV": -0.2, "rev-vdW-DF2_prefactor_over_the_top_at_300_°C_per_s": "2.8e+12", "log10_rate_constant_per_s": {"rev-vdW-DF2": [0.1, 2.3, 3.9], "r²SCAN+rVV10": [-1.1, 1.3, 3.0], "optB88-vdW": [-0.3, 2.0, 3.6], "RPBE": [-0.4, 1.9, 3.5], "range": [1.2, 1.0, 0.9], "range_without_RPBE": [1.2, 1.0, 0.9]}}, "backward": {"rev-vdW-DF2_zero_point_change_to_the_top_eV": -0.05, "rev-vdW-DF2_prefactor_over_the_top_at_300_°C_per_s": "3.7e+12", "log10_rate_constant_per_s": {"rev-vdW-DF2": [2.5, 4.3, 5.6], "r²SCAN+rVV10": [1.8, 3.7, 5.1], "optB88-vdW": [2.4, 4.2, 5.5], "RPBE": [2.3, 4.1, 5.4], "range": [0.7, 0.6, 0.5], "range_without_RPBE": [0.7, 0.6, 0.5]}}}, "in_rev-vdW-DF2": {"apart": {"CH3C(CH2)N*": "N to 2 Al and 1 Ta", "CH3C(CH)N*": "C to 2 Al; N to 2 Al and 1 Ta", "H*": "H to 2 Al"}, "along_the_path": {"before": {"eV_against_the_top_on_the_structures_mesh": -1.22, "parting_C1–H3_Å": 1.09, "bonded": "N to 2 Al and 1 Ta"}, "top": {"eV_against_the_top_on_the_structures_mesh": 0.0, "parting_C1–H3_Å": 1.64, "bonded": "C to 1 Al; H to 2 Al; N to 2 Al and 1 Ta"}, "after": {"eV_against_the_top_on_the_structures_mesh": -0.56, "parting_C1–H3_Å": 2.83, "bonded": "C to 1 Al; H to 2 Al; N to 2 Al and 1 Ta"}}, "at_the_top": {"bonds_to_the_slab_Å": {"C1–Al(s)": [2.04], "H3–Al(s)": [1.83, 1.94], "N9–Al(s)": [1.92, 1.95], "N9–Ta(s)": [2.28]}, "own_bonds_Å": {"C1–H2": 1.1, "C1–C4": 1.39, "C4–C5": 1.51, "C5–H6": 1.11, "C5–H7": 1.1, "C5–H8": 1.1, "C4–N9": 1.41}, "bader_charge_e": -2.59, "bader_charges_e": {"C1": -0.6, "H2": 0.01, "H3": -0.55, "C4": 0.33, "C5": 0.02, "H6": 0.0, "H7": -0.0, "H8": 0.01, "N9": -1.81}, "work_function_eV": {"clean": 4.01, "with_it": 3.91}, "d_band_centre_of_the_bonded_atoms_when_clean_eV": 0.47, "largest_move_of_a_slab_atom_Å": 0.32, "wavenumbers_cm-1": "1026i 76 155 175 240 257 353 384 529 562 630 686 741 896 908 990 1007 1061 1223 1349 1371 1421 1438 2899 2949 3009 3034", "structure_Å": "C1 0.00 0.00 1.95; H2 -0.25 -0.37 2.95; H3 1.21 -0.95 1.38; C4 0.55 1.28 1.93; C5 0.87 2.05 3.18; H6 1.97 2.13 3.29; H7 0.48 3.08 3.12; H8 0.46 1.56 4.07; N9 0.95 1.91 0.73; Al(s) -0.37 -1.07 0.25; Al(s) 2.41 -1.28 0.04; Ta(s) 0.99 0.90 -1.31; Al(s) -0.49 3.00 -0.01; Al(s) 2.41 2.96 0.07"}}, "run_times": ["a search for a fragment's poses with the learned potential PET-MAD (93 atoms): 1,039 s on 16 vCPUs (Intel Xeon).", "a search for a step's saddles with the learned potential PET-MAD (93 atoms): 1,113 s on 16 vCPUs (AMD EPYC).", "rev-vdW-DF2 search for a saddle and its ends in our DFT code, with the learned potential PET-MAD choosing the steps, 2 runs (93 atoms): 709 to 1,231 s each on 16 vCPUs (AMD EPYC, Intel Xeon).", "rev-vdW-DF2 relaxation of a slab in our DFT code (84 atoms): 35 s on 16 vCPUs (AMD EPYC).", "rev-vdW-DF2 single point on a slab in our DFT code, with a search for lower electronic states, 3 runs (84 to 93 atoms): 18 to 484 s each on 16 vCPUs (AMD EPYC, Intel Xeon).", "r²SCAN+rVV10 single point on a slab in our DFT code, with a search for lower electronic states, 2 runs (84 to 93 atoms): 126 to 163 s each on 16 vCPUs (AMD EPYC).", "optB88-vdW single point on a slab in our DFT code, with a search for lower electronic states, 2 runs (84 to 93 atoms): 29 to 45 s each on 16 vCPUs (AMD EPYC).", "RPBE single point on a slab in our DFT code, with a search for lower electronic states, 2 runs (84 to 93 atoms): 28 to 61 s each on 16 vCPUs (AMD EPYC).", "searches for saddles and their ends with a learned potential, and not DFT (93 atoms): 8 s on one shared H100.", "rev-vdW-DF2 force constants of an adsorbate by finite differences in our DFT code, 2 runs (93 atoms): 335 to 540 s each on 16 vCPUs (AMD EPYC)."]}